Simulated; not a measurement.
{"formula": "CsCaUCl6", "space_group": "P-31c", "property": "refractive index and optical absorption", "method": {"name": "r²SCAN+U by independent particles, moved to HSE06's gap, without excitons, local fields, phonons or spin–orbit coupling", "program": "dft", "known_error": "We have no test on magnets, and in our tests on 54 other crystals with direct gaps over 1.2 eV, it missed the refractive index measured below the gap by 3% on average."}, "notes": ["In a magnet one shift for all transitions is crude, and those within an ion's own shell, which colour many such crystals, are missing. With uranium, spin–orbit coupling could lower the edge by anything from almost nothing to about 1.2 eV, and no value from this spectrum is corrected for that. If p, d or f levels of uranium form a band edge, spin–orbit coupling mixes them, which can brighten a weak or forbidden transition, though not one that parity forbids. r²SCAN+U misplaces the f levels of uranium, so the transitions from or to them are unreliable.", "Spin–orbit coupling, which is left out, splits a partly filled f shell, and may change the gap and this spectrum markedly.", "The onsets share the error of HSE06's gap. We have no test on such magnets, and in our tests on four magnetic dioxides of actinides HSE06 missed the measured gap by 0.3 eV on average.", "The remaining notes are on the crystal's structure and ground state.", "The ground state's moments on uranium are the spins alone, without the orbital moments that spin–orbit coupling brings. The real moments on uranium, and their order, may be quite different, or they may vanish.", "In our tests on UO₂, CeO₂ and CeF₃, the gap in r²SCAN+U was about 1 to 3 eV too narrow (against the measured gaps in Chen and Kaltsoyannis, J. Phys. Chem. C 126, 11426, 2022; Lukens et al., Chemical Science, 2023; and Itoh et al., Journal of Luminescence, 2009).", "With spin–orbit coupling a gap in r²SCAN+U is usually too narrow, so it needn't be nearer the real one than the gap without.", "r²SCAN+U can choose the wrong magnetic order, or give one to a crystal that really has none."], "caution": "The crystal's structure or ground state is in some doubt; see the notes after the results.", "structure": {"cell": {"a": 7.276, "c": 14.978}, "sites": [["Cs", "2b", 0, 0, 0], ["Ca", "2c", "1/3", "2/3", 0.25], ["U", "2d", "2/3", "1/3", 0.25], ["Cl", "12i", 0.0036, 0.3802, 0.146]], "relaxed_in": "r²SCAN+U (U = 1 eV on uranium)", "starting_structure": "a calculated one from the Alexandria database"}, "values": {"refractive_index_at_long_wavelengths": 1.61, "electronic_permittivity": 2.58, "refractive_index_at_589_nm": 1.63, "refractive_index_at_589_nm_by_polarisation": {"across c": 1.64, "along c": 1.62}, "birefringence_at_long_wavelengths": 0.016, "birefringence_at_589_nm": 0.019, "abbe_number": 26, "onset_of_direct_absorption_at_1_per_μm_eV": 3.41, "onset_above_band_gap_eV": 0.01, "onset_of_direct_absorption_at_10_per_μm_eV": 3.75, "direct_absorption_at_589_nm_per_μm": 0, "efficiency_of_an_ideal_solar_cell_0.5_μm_thick_by_direct_absorption_percent": 1.3}, "ground_state": {"method": "r²SCAN+U", "program": "dft", "energy_above_hull_meV_per_atom": 41, "magnetic_order": "ferromagnetic", "kind_of_order_is_decided_in_this_method": false}, "notes_on_the_results": {"notes": ["Every transition is moved up by 0.85 eV, which makes the least direct gap 3.41 eV, as in HSE06. That is also its band gap, to within 0.02 eV.", "The transition across r²SCAN+U's least direct gap, at M, is weak: its Kane energy 2|p|²/m is 0.06 eV, as a mean over polarisations (0.06 across c and 0.05 along c). Several states lie at each end, and the Kane energy is summed over those at one end. No transition at that point up to 3.0 eV higher has a mean Kane energy of 1 eV.", "Up to 10 eV, the mean ε₂, smoothed by 0.1 eV, has peaks of 0.94 at 3.9 eV, 2.9 at 7.8 eV, 3.3 at 8.6 eV and 3.1 at 9.4 eV.", "The remaining notes are on the crystal's structure and ground state.", "The magnetic order is undecided, since the lowest states are too close to rank with confidence. The spins lie 7.3 Å or more apart and hardly couple, so they would be paramagnetic at all but the lowest temperatures."]}, "run_times": {"this_property": ["HSE06 single point with band energies (18 atoms, 12 k-points, bands at 5 k-points, spin-polarised): 11 min on 16 vCPUs (Intel Xeon).", "HSE06 single point with band energies (18 atoms, 12 k-points, bands at 5 k-points, spin-polarised): 6.2 min on 32 vCPUs (Intel Xeon).", "PBEsol+U single point, 7 runs (18 atoms, 4 k-points, spin-polarised): 16 s to 4.4 min each on 4 vCPUs (Intel Xeon), summing to 17 min.", "PBEsol+U search for the lowest filling of the orbitals (18 atoms, 4 k-points, spin-polarised, light settings): 8.1 min on 4 vCPUs (Intel Xeon).", "r²SCAN+U single point with independent-particle optics, 2 runs (18 atoms, 75 k-points, spin-polarised): 77 s (1 k-point for the optics, 80 empty bands) and 18 min (149 empty bands, k·p interpolation between the k-points) on 16 vCPUs (Intel Xeon).", "Together these used 13 vCPU-hours."]}}